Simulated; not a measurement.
{"formula": "ZrAgZnIn", "space_group": "Pmmm", "property": "electric field gradients and quadrupole couplings", "method": {"name": "r²SCAN", "program": "dft", "known_error": "In our tests on 74 crystals, 83 quadrupole couplings of various elements lay typically 10% from the measured ones, and within 25% four times in five, though small ones can be far off."}, "notes": ["The gradients are for atoms at rest. Vzz is the tensor's principal value of largest size. A coupling is the size of eQVzz/h, for the isotope's tabulated quadrupole moment Q (Stone, IAEA, INDC(NDS)-0833, 2021).", "Spin–orbit coupling is left out, which can move the gradients at and beside In. In our tests it moved some heavy elements' by next to nothing, and Bi's in Bi₂Se₃ by over half."], "caution": "Some of these results are doubtful; see the notes after them.", "values": {"sites": {"Zr": {"Vzz_1e21_V_per_m2": -0.85, "asymmetry": 0.39, "isotope": "91Zr", "quadrupole_coupling_size_MHz": 3.62, "highest_NQR_line_MHz": 1.06}, "Ag": {"Vzz_1e21_V_per_m2": 5.82, "asymmetry": 0.24}, "Zn": {"Vzz_1e21_V_per_m2": 4.28, "asymmetry": 0.34, "isotope": "67Zn", "quadrupole_coupling_size_MHz": 12.6, "highest_NQR_line_MHz": 3.7}, "In": {"Vzz_1e21_V_per_m2": 15.4, "asymmetry": 0.1, "Vzz_axis": "along b", "isotope": "115In", "quadrupole_coupling_size_MHz": 287, "highest_NQR_line_MHz": 47.8}}}, "structure": {"cell": {"a": 4.111, "b": 4.277, "c": 4.343}, "sites": [["Zr", "1a", 0, 0, 0], ["Ag", "1g", 0, 0.5, 0.5], ["Zn", "1f", 0.5, 0.5, 0], ["In", "1d", 0.5, 0, 0.5]], "relaxed_in": "r²SCAN", "starting_structure": "a calculated one from the Alexandria database"}, "ground_state": {"method": "r²SCAN", "program": "dft", "energy_above_hull_meV_per_atom": 90, "magnetic_order": "none"}, "notes_on_the_results": {"notes": ["By Löwdin's projections, In's p orbital along the axis of Vzz holds 0.81 electrons, and the two across it 0.96 each on average. These counts move charge from anions to cations, so they compare only between sites with like neighbours, and to about 0.03 electron. In our tests an imbalance of under 0.2 electron followed the gradient poorly.", "At Zr, Ag and Zn, a coarser mesh of k-points may change the gradient by up to a quarter, or by 0.04 × 10²¹ V/m² where it is small."]}, "run_times": {"this_property": ["r²SCAN single point with electric field gradients, 2 runs (4 atoms): 16 s (5,096 k-points) and 29 s (12,996 k-points) on 16 vCPUs (AMD EPYC).", "r²SCAN single point (4 atoms, 2,662 k-points): 29 s on 4 vCPUs (AMD EPYC).", "Together these used 14 vCPU-minutes."]}}